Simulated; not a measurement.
{"material": "amorphous Ge₃₅Sb₈Se₅₇", "family": "infrared chalcogenide glasses", "design": {"base": "Se", "second": "Ge", "second_percent": 35, "third": "Sb", "third_percent": 8, "fourth": null, "fourth_percent": 0}, "nominal_atomic_percent": {"Ge": 35.0, "Sb": 8.0, "Se": 57.0}, "method": "One cell of this glass, which learned potentials quenched from the melt and DFT then relaxed. One cell's values scatter about the glass's. The melts were cooled under a load, which was chosen to bring six trial glasses near their measured densities. So fast a quench leaves more disorder than a real glass has, and the composition may really crystallise or unmix. VASP then calculated the cells in r²SCAN+rVV10 at one k-point, without spin. A cell counts as relaxed if no force is over 0.15 eV/Å. A learned potential proposes how the ions follow a strain or a field, and directions in which it slides are pinned. That can leave one cell's modulus a fifth too high. The moduli are Voigt's averages, an upper bound. Neighbours are counted within 0.4 Å of the sum of their covalent radii but not across four-membered rings, and their means are over the atoms. The mean bond length averages each kind of bond's median. The formation energy is from the elements' crystals and molecules, whose runs had their own cutoff and k-meshes, with no correction. The electrons' responses are plain r²SCAN's. The spectrum is of independent electrons on a finer mesh, with the empty bands raised by HSE06's shift. Tauc's line is fitted where α is 100,000 to 400,000 per cm. The index is at 1550 nm, from that spectrum alone. The index leaves out the defects' absorption, below the Tauc gap or under 0.25 eV in r²SCAN. A nearly gapless cell's index can be a fifth from the others'.", "check_against_measurements": {"summary": "Against measurements on chalcogenide films and glasses, this method's mean error, and its root-mean-square error in a change, were: density 3% low and 4% (32 cases, and 1 with no value); Young's modulus 14% low and 20% (32 cases); index 7% high and 11% (18 cases); dielectric constant κ 4% high and 24% (8 cases, and 2 with no value); Tauc gap 22% low and 29% (27 cases). Over amorphous materials of all sorts, they were 1% high and 2% for 50 bond lengths, and 1% high and 13% for 53 coordination numbers. Between like materials the Tauc gap did no better than predicting no change. There were too few cases to judge dielectric constant κ. No formation energy or thermal conductivity was compared.", "properties": {"density": {"bar": "met", "least_change_taken_as_resolved": "10%"}, "Young's modulus": {"bar": "missed, with an error in a change of 20%, against a bar of 13% and 44% for predicting no change", "least_change_taken_as_resolved": "22%"}, "refractive index": {"bar": "missed, with an error in a change of 11%, against a bar of 3.5% and 22% for predicting no change", "least_change_taken_as_resolved": "13%"}, "mean bond length": {"bar": "missed, with an error in a change of 2.7% among films, against a bar of 2% and 22% for predicting no change", "least_change_taken_as_resolved": "4%"}, "mean coordination number": {"bar": "missed, with an error in a change of 13% (15% among films), against a bar of 10% and 69% for predicting no change", "least_change_taken_as_resolved": "17%"}}, "failed": {"Tauc gap, between like materials": "an error in a change of 29%, against a bar of 9% and 24% for predicting no change"}}, "atoms_in_the_cell": {"Ge": 35, "Sb": 8, "Se": 57}, "density_g_per_cm3": 4.556, "youngs_modulus_gpa": 19.431, "mean_coordination": 2.84, "mean_bond_length_angstrom": 2.491, "formation_energy_ev_per_atom": -0.165, "bulk_modulus_gpa": 15.111, "shear_modulus_gpa": 7.556, "failures": [], "structure_from_the_learned_potential": {"cubic_cell_side_angstrom": 14.127, "positions_angstrom": {"Ge": [[12.944, 8.77, 11.515], [10.467, 5.773, 11.952], [5.975, 4.226, 2.418], [2.087, 11.251, 3.251], [1.716, 9.154, 9.561], [2.875, 3.791, 10.159], [2.094, 1.443, 7.788], [5.479, 10.266, 9.098], [11.09, 12.981, 9.833], [3.079, 0.308, 4.705], [10.641, 9.814, 6.089], [9.656, 12.573, 1.451], [7.241, 8.04, 6.781], [1.14, 3.171, 6.146], [0.899, 4.732, 12.26], [0.199, 0.61, 11.843], [11.199, 7.167, 8.094], [0.055, 7.261, 13.16], [3.914, 6.953, 2.585], [0.671, 12.305, 0.283], [5.666, 10.674, 12.79], [10.623, 9.166, 0.01], [9.252, 3.077, 1.966], [3.532, 3.895, 4.608], [13.058, 0.818, 8.068], [13.569, 8.874, 3.708], [13.421, 7.956, 6.989], [6.166, 6.228, 5.12], [10.197, 4.488, 7.787], [2.983, 8.994, 12.926], [11.45, 5.744, 3.729], [3.836, 13.821, 1.19], [9.599, 1.383, 7.884], [7.68, 4.238, 10.554], [6.889, 12.432, 14.087]], "Sb": [[8.233, 9.647, 3.512], [12.641, 1.184, 1.247], [8.211, 12.474, 7.732], [11.657, 4.857, 0.133], [5.915, 3.101, 7.879], [10.314, 2.342, 4.377], [3.163, 11.6, 12.35], [8.45, 7.573, 11.594]], "Se": [[13.839, 10.332, 9.968], [9.526, 5.425, 1.557], [5.406, 0.111, 13.571], [2.456, 7.535, 11.1], [12.451, 3.367, 3.374], [3.311, 4.358, 12.415], [13.013, 10.2, 5.993], [6.693, 5.712, 12.071], [12.254, 1.07, 10.316], [7.819, 0.534, 6.404], [12.199, 6.692, 10.355], [1.658, 8.036, 7.515], [7.41, 12.424, 2.333], [10.164, 9.398, 8.379], [12.289, 7.532, 0.717], [6.574, 6.556, 2.66], [13.733, 6.621, 5.02], [1.893, 9.029, 3.968], [11.247, 13.609, 7.253], [0.69, 4.608, 9.865], [6.179, 3.621, 4.731], [1.003, 1.349, 4.419], [0.779, 13.543, 7.84], [13.77, 2.788, 13.01], [1.762, 0.468, 0.476], [12.686, 13.401, 13.485], [7.051, 10.699, 10.844], [8.835, 14.125, 9.901], [3.063, 12.122, 5.189], [9.614, 4.788, 5.299], [3.644, 4.379, 1.99], [9.352, 11.521, 5.05], [10.997, 10.633, 1.813], [5.696, 12.049, 7.58], [9.925, 3.656, 10.964], [11.01, 13.925, 2.871], [9.924, 7.98, 4.8], [11.003, 10.071, 11.994], [5.265, 8.071, 8.399], [1.514, 8.393, 0.538], [6.252, 2.378, 10.375], [12.933, 2.871, 6.969], [7.802, 5.256, 8.353], [3.758, 11.422, 1.44], [8.399, 8.422, 14.089], [6.094, 9.315, 4.931], [3.226, 11.082, 9.673], [7.058, 2.676, 1.054], [10.494, 2.231, 0.066], [9.09, 12.985, 13.308], [4.742, 0.805, 3.08], [14.12, 12.101, 2.678], [3.705, 6.376, 5.073], [4.193, 0.883, 6.77], [5.202, 8.493, 13.656], [3.975, 4.771, 8.284], [2.865, 1.445, 10.073]]}}, "structure_relaxed_by_dft": {"cubic_cell_side_angstrom": 14.297, "positions_angstrom": {"Ge": [[13.141, 8.978, 11.833], [10.72, 5.97, 12.061], [6.514, 4.446, 2.053], [1.864, 11.269, 3.147], [1.654, 9.16, 9.712], [3.127, 3.696, 10.484], [2.338, 1.527, 7.599], [5.489, 10.412, 9.237], [11.425, 13.48, 9.971], [2.936, 0.306, 4.456], [10.631, 10.074, 6.252], [9.545, 12.626, 1.481], [7.322, 7.941, 7.152], [1.368, 3.312, 6.023], [1.479, 4.662, 13.017], [0.284, 0.869, 11.964], [11.123, 7.399, 8.339], [14.279, 7.206, 13.344], [4.312, 7.405, 2.726], [0.584, 12.382, 0.075], [5.66, 10.65, 12.955], [10.673, 9.307, 0.044], [9.252, 2.871, 1.663], [3.788, 4.12, 4.156], [13.374, 1.167, 8.183], [13.538, 8.865, 3.797], [13.369, 8.084, 7.15], [6.324, 6.254, 5.27], [10.338, 4.184, 7.76], [2.941, 8.934, 13.13], [11.393, 5.624, 3.744], [3.792, 13.845, 1.046], [9.772, 1.505, 7.981], [7.9, 4.352, 10.619], [6.835, 12.457, 14.226]], "Sb": [[7.972, 9.562, 3.837], [12.865, 1.226, 1.112], [8.28, 12.658, 7.824], [11.761, 4.962, 0.093], [5.77, 2.712, 8.504], [10.225, 2.174, 4.101], [3.134, 11.553, 12.58], [8.718, 7.784, 11.65]], "Se": [[14.029, 10.465, 10.172], [9.502, 5.283, 1.468], [5.311, 14.189, 13.538], [2.348, 7.522, 11.288], [12.458, 3.288, 3.366], [3.818, 3.814, 12.705], [13.039, 10.294, 6.007], [6.865, 6.004, 11.922], [12.566, 1.449, 10.424], [7.938, 0.648, 6.635], [12.417, 6.915, 10.493], [1.449, 7.997, 7.686], [7.286, 12.53, 2.279], [10.36, 9.779, 8.589], [12.272, 7.655, 0.75], [6.971, 7.177, 3.018], [13.657, 6.685, 5.193], [1.719, 9.108, 4.051], [11.56, 14.106, 7.362], [0.886, 4.288, 10.585], [6.288, 3.826, 4.663], [0.878, 1.425, 4.409], [0.86, 13.959, 8.055], [14.014, 2.843, 13.413], [1.718, 0.333, 0.385], [12.923, 13.691, 13.4], [7.05, 10.823, 11.021], [9.203, 0.319, 10.063], [2.884, 12.293, 4.984], [9.629, 4.643, 5.294], [4.031, 5.022, 1.724], [9.409, 11.894, 5.396], [10.842, 10.675, 1.958], [5.7, 12.334, 7.84], [10.167, 3.88, 11.044], [11.013, 14.024, 2.681], [9.892, 8.155, 5.053], [11.188, 10.319, 12.261], [5.263, 8.165, 8.692], [1.476, 8.391, 0.577], [6.585, 2.451, 10.981], [13.439, 3.272, 7.188], [7.869, 4.752, 8.248], [3.642, 11.438, 1.372], [8.471, 8.501, 14.16], [6.226, 9.596, 5.697], [3.196, 11.093, 9.851], [7.118, 2.263, 0.924], [10.756, 2.246, 14.176], [9.045, 12.973, 13.479], [4.61, 0.836, 2.834], [14.113, 12.137, 2.452], [3.865, 6.502, 5.11], [4.258, 0.841, 6.345], [5.196, 8.432, 13.762], [4.263, 4.849, 8.752], [3.529, 1.414, 9.741]]}}, "run_times": ["melt and quench on a learned NEP in LAMMPS, and an anneal on PET-MAD-S 1.6, 6 runs (100 atoms): 913 to 946 s each on 4 vCPUs (AMD EPYC).", "r²SCAN+rVV10 relaxation in VASP, 6 runs (100 atoms): 830 to 3,851 s each on 16 vCPUs (AMD EPYC, Intel Xeon).", "r²SCAN response to a field in VASP, 4 runs (100 atoms): 1,097 to 2,882 s each on 16 vCPUs (AMD EPYC, Intel Xeon).", "r²SCAN+rVV10 force constants in VASP, 4 runs (100 atoms): 608 to 805 s each on 16 vCPUs (AMD EPYC).", "r²SCAN+rVV10 elastic constants in VASP, 6 runs (100 atoms): 646 to 1,319 s each on 16 vCPUs (AMD EPYC, Intel Xeon).", "HSE06 levels in VASP, 4 runs (100 atoms): 105 to 230 s each on 16 vCPUs (AMD EPYC).", "r²SCAN optical spectrum in VASP, 4 runs (100 atoms): 320 to 578 s each on 16 vCPUs (AMD EPYC, Intel Xeon)."]}